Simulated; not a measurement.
{"formula": "Ca3PtSn5", "space_group": "P-62m", "property": "Mössbauer parameters", "of": {"nucleus": "119Sn"}, "method": {"name": "r²SCAN", "program": "dft", "known_error": "In our tests its isomer shifts missed 27 measured ones by 0.12 mm/s on average, and its splittings were typically a quarter off, and too large for tin(II)."}, "notes": ["The parameters are for atoms at rest. Velocities are for the γ ray of 23.87 keV. The splitting has the sign of eQVzz, for the excited level's tabulated quadrupole moment Q of −132 mb (Stone, IAEA, INDC(NDS)-0833, 2021). A site's number counts its element's sites in the structure's order.", "The isomer shift is against CaSnO₃ or SnO₂, from the density at the nucleus by a straight line that is fitted to the measured shifts of 27 sites. How well it ranks similar crystals hasn't been tested.", "Spin–orbit coupling is left out, which can move the gradients at and beside Pt and Sn. In our tests it moved some heavy elements' by next to nothing, and Bi's in Bi₂Se₃ by over half."], "values": {"sites": {"Sn1": {"isomer_shift_mm_per_s": 2.2, "quadrupole_splitting_mm_per_s": 2.19, "Vzz_1e21_V_per_m2": -26.5, "asymmetry": 0, "Vzz_axis": "along c"}, "Sn2": {"isomer_shift_mm_per_s": 2.22, "quadrupole_splitting_mm_per_s": 0.93, "Vzz_1e21_V_per_m2": -11.0, "asymmetry": 0.34, "Vzz_axis": "along c"}}, "mean_isomer_shift_mm_per_s": 2.21}, "structure": {"cell": {"a": 7.788, "c": 4.475}, "sites": [["Ca", "3f", 0.3927, 0, 0], ["Pt", "1a", 0, 0, 0], ["Sn", "2d", "1/3", "2/3", 0.5], ["Sn", "3g", 0.7656, 0, 0.5]], "relaxed_in": "r²SCAN", "starting_structure": "a calculated one from the Alexandria database"}, "ground_state": {"method": "r²SCAN", "program": "dft", "energy_above_hull_meV_per_atom": 46, "magnetic_order": "none"}, "notes_on_the_results": {"notes": ["By Löwdin's projections, Sn1's valence shell holds 1.46 s and 3.07 p electrons, of which the p orbital along the axis of Vzz holds 1.29 electrons, and the two across it 0.89 each on average; Sn2's valence shell holds 1.49 s and 2.73 p electrons, of which the p orbital along the axis of Vzz holds 1.07 electrons, and the two across it 0.83 each on average. These counts move charge from anions to cations, so they compare only between sites with like neighbours, and to about 0.03 electron. In our tests such counts followed large changes of a gradient, but not always those of about 10%. In a few test crystals an s electron was worth about +3.6 mm/s of shift, and a p electron −0.4."]}, "run_times": {"this_property": ["r²SCAN single point with electric field gradients (9 atoms, 2,178 k-points): 26 s on 16 vCPUs (AMD EPYC).", "r²SCAN single point with electric field gradients (9 atoms, 896 k-points): 35 s on 4 vCPUs (AMD EPYC).", "r²SCAN single point (9 atoms, 539 k-points): 31 s on 4 vCPUs (AMD EPYC).", "Together these used 11 vCPU-minutes."]}}